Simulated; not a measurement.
{"formula": "La3Mg2", "space_group": "I4/mmm", "property": "relaxed structure and formation energy", "method": {"name": "r²SCAN", "program": "dft", "known_error": "On alloys and other crystals with few anions or none in our tests, it missed measured formation enthalpies by 0.05 eV per atom and volumes by 1.5% on average. Its competing phases and elements may have used one too. Put on one zero, their energies agreed within 0.13 meV per atom in nine of ten, but about one magnetic run in fifty ended in another state."}, "notes": ["A learned potential took the relaxation's first steps, and DFT finished it. No distortion of lower symmetry was looked for, except any that an order of spins or orbitals brings, so the crystal may be unstable against one.", "The hull is built from a list of measured and predicted phases of these elements, in the same method. Most of those were relaxed by a learned potential and then loosely by DFT, which in a few left the potential's cell as it was.", "The states at the Fermi level are averaged over about 0.1 eV.", "A label such as La1 counts that element's sites, in the structure's order.", "The formation energy is relative to double hcp La and hcp Mg.", "Our list of phases has no other structure of this formula, so none was compared."], "caution": "Some of these results are doubtful; see the notes after them.", "structure": {"cell": {"a": 4.004, "c": 20.6}, "sites": [["La", "2a", 0, 0, 0], ["La", "4e", 0, 0, 0.1889], ["Mg", "4e", 0, 0, 0.4048]], "relaxed_in": "r²SCAN", "before_relaxation": {"source": "a calculated one from the Alexandria database", "space_group": "I4/mmm", "cell": {"a": 3.947, "c": 20.803}, "sites": [["La", "2a", 0, 0, 0], ["La", "4e", 0, 0, 0.1898], ["Mg", "4e", 0, 0, 0.4046]]}}, "values": {"formation_energy_eV_per_atom": -0.094, "energy_above_hull_meV_per_atom": 11, "cohesive_energy_eV_per_atom": 3.14, "band_gap_eV": 0.0, "states_at_fermi_level_per_eV_per_atom": 0.93, "unenhanced_sommerfeld_coefficient_mJ_per_K2_per_mol_of_atoms": 2.2, "density_g_per_cm3": 4.68, "volume_Å3_per_atom": 33.03, "magnetic_order": "antiferromagnetic", "kind_of_order_is_decided_in_this_method": false, "net_moment_μB_per_formula_unit": 0.0, "dimensions_of_bonding": 3, "is_polar": false, "nearest_neighbours_Å": {"La–Mg": 3.43}, "neighbours": {"La1": "8 Mg at 3.44 Å and 6 La (2 at 3.89 and 4 at 4.00 Å)", "La2": "4 Mg at 3.43 Å and 9 La (4 at 3.79, 1 at 3.89 and 4 at 4.00 Å)", "Mg": "8 La (4 at 3.43 and 4 at 3.44 Å)"}, "shortest_distances_of_other_pairs_Å": {"Mg–Mg": 3.92}, "lowest_mixture_of_other_formulas": [{"formula": "LaMg", "space_group": "Pm-3m", "share_of_atoms": 0.667, "formation_energy_eV_per_atom": -0.125, "structure_is_from": "the Materials Project"}, {"formula": "La4Mg", "space_group": "I4/mmm", "share_of_atoms": 0.333, "formation_energy_eV_per_atom": -0.065, "structure_is_from": "the Materials Project"}], "energy_above_that_mixture_meV_per_atom": 11}, "notes_on_the_results": {"notes": ["The magnetic order is undecided, since the lowest states are too close to rank with confidence. DFT often gives a metal weak moments that the real one lacks, so this one's may not be real."]}, "run_times": {"relaxation_and_ground_state": ["The learned potential PET-MAD, first guess at the structure, which DFT may not use (5 atoms): 15 s on 4 vCPUs (AMD EPYC).", "r²SCAN single point, 12 runs: from 7 s (5 atoms, 243 k-points, light settings) to 41 s (5 atoms, 243 k-points, spin-polarised, light settings) on 4 vCPUs (AMD EPYC), summing to 4.5 min.", "r²SCAN single point, 4 runs (spin-polarised): from 11 s (10 atoms, 100 k-points, light settings) to 97 s (20 atoms, 144 k-points, light settings) on 16 vCPUs (AMD EPYC), summing to 2.4 min.", "r²SCAN relaxation (5 atoms, 243 k-points, spin-polarised, 5 steps): 34 s on 4 vCPUs (AMD EPYC).", "r²SCAN relaxation (10 atoms, 392 k-points, spin-polarised, 5 steps): 34 s on 16 vCPUs (AMD EPYC).", "r²SCAN single point with band energies (10 atoms, 392 k-points, bands at 96 k-points, spin-polarised): 29 s on 16 vCPUs (AMD EPYC).", "Together these used 77 vCPU-minutes."]}}